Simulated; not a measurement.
{"formula": "Pr3UO6Cl3", "space_group": "P6_3/m", "property": "electric field gradients and quadrupole couplings", "method": {"name": "r²SCAN", "program": "our DFT code", "known_error": "In our tests on 74 crystals, 83 quadrupole couplings of various elements lay typically 10% from the measured ones, and within 25% four times in five, though small ones can be far off."}, "notes": ["The gradients are for atoms at rest. Vzz is the tensor's principal value of largest size. A coupling is the size of eQVzz/h, for the isotope's tabulated quadrupole moment Q (Stone, IAEA, INDC(NDS)-0833, 2021). The gradients are calculated with harder PAW data than usual, which can change the gradients at elements other than U by about a tenth.", "Spin–orbit coupling is left out, which can move the gradients at and beside U. In our tests it moved some heavy elements' by next to nothing, and Bi's in Bi₂Se₃ by over half.", "Any hyperfine field from the 4f moments of Pr is left out.", "The remaining notes are on the crystal's structure and ground state.", "Pr is calculated as trivalent, with its 4f electrons held in the core, so their moment and levels are left out. Its PAW file is pslibrary's, regenerated with an added f projector that was set by agreement with VASP.", "Pr's filled 4f level can really lie above the anions' bands, and narrow the gap greatly.", "Where empty 5f levels set the gap, that in r²SCAN can be far narrower than a hybrid functional's, and we haven't tested it against measurement.", "With spin–orbit coupling a gap in r²SCAN is usually too narrow, so it needn't be nearer the real one than the gap without.", "The ground state's values with spin–orbit coupling are our DFT code's without it, plus the changes that VASP finds in r²SCAN, since our DFT code can't add it with our PAW files that hold 4f electrons in the core."], "caution": "The crystal's structure or ground state is in some doubt; see the notes after the results.", "values": {"sites": {"Pr": {"Vzz_1e21_V_per_m2": null}, "U": {"Vzz_1e21_V_per_m2": -106, "asymmetry": 0.0, "Vzz_axis": "along c"}, "O": {"Vzz_1e21_V_per_m2": 1.14, "asymmetry": 0.19, "isotope": "17O", "quadrupole_coupling_size_MHz": 0.707, "highest_NQR_line_MHz": 0.211}, "Cl": {"Vzz_1e21_V_per_m2": -2.55, "asymmetry": 0.79, "isotope": "35Cl", "quadrupole_coupling_size_MHz": 5.03, "highest_NQR_line_MHz": 2.76}}}, "structure": {"cell": {"a": 9.475, "c": 5.587}, "sites": [["Pr", "6h", 0.4042, 0.0908, 0.25], ["U", "2c", "1/3", "2/3", 0.25], ["O", "12i", 0.1521, 0.517, 0.0074], ["Cl", "6h", 0.0581, 0.8099, 0.25]], "relaxed_in": "r²SCAN", "starting_structure": "a calculated one from the Materials Project"}, "ground_state": {"method": "r²SCAN", "program": "our DFT code", "energy_above_hull_meV_per_atom": 0, "magnetic_order_without_4f_moments": "none"}, "notes_on_the_results": {"notes": ["In 10²¹ V/m², Vzz comes out as −3.58 (asymmetry 0.30) at Pr. That isn't given as a value, since the 4f electrons are frozen as a round shell, which leaves out their own gradient.", "The remaining notes are on the crystal's structure and ground state.", "The ground state's band edges weren't searched for again with spin–orbit coupling, so its gap with that may be too wide."]}, "run_times": {"this_property": ["Our DFT code, r²SCAN single point with electric field gradients (26 atoms, 112 k-points, 800 eV cutoff): 18 s on 16 vCPUs (AMD EPYC)."]}}